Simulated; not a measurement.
{"formula": "Ti5NbAl2", "space_group": "I4/mmm", "property": "altermagnetism and spin splitting", "method": {"name": "r²SCAN", "program": "dft", "known_error": "Its classing of a given order agreed with a second analysis for all 137 antiferromagnets in our tests, so it is as sure as the calculated order and structure."}, "notes": ["The remaining notes are on the crystal's structure and ground state.", "r²SCAN can give a metal moments that are too large, or that the real one lacks, and can choose the wrong order."], "structure": {"cell": {"a": 4.639, "c": 12.582}, "sites": [["Ti", "2a", 0, 0, 0], ["Ti", "8g", 0, 0.5, 0.1235], ["Nb", "2b", 0, 0, 0.5], ["Al", "4e", 0, 0, 0.2508]], "relaxed_in": "r²SCAN", "starting_structure": "a calculated one from the Alexandria database"}, "values": {"is_altermagnet": false, "largest_spin_moment_within_a_sphere_μB": 1.02}, "ground_state": {"method": "r²SCAN", "program": "dft", "energy_above_hull_meV_per_atom": 73, "magnetic_order": "antiferromagnetic"}, "notes_on_the_results": {"notes": ["In the calculated order, spins are parallel out to 6.56 Å, and opposed in all of the Ti1–Ti1 pairs at 7.09 Å and in none at 9.28 Å. That leaves out the Ti atoms with smaller moments. An element's sites are numbered as they come in the structure. The real crystal's pattern can be another.", "It isn't an altermagnet, since a translation takes one spin's atoms to the other's, which makes the two spins' bands the same at every k-point. None of the orders that were searched is one."]}}